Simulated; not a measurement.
{"material": "I4/mcm Fe₂B(001) on P6₃/mmc Tm(10-10)", "family": "joints between two conductors", "design": {"substrate": "Tm", "film": "Fe2B", "fit": 1}, "method": "Our DFT code. r²SCAN+rVV10 with PAW at 480 eV and a dipole correction, on two stoichiometric slabs that meet at one interface, in vacuum. Each slab is about 12 Å thick. The learned potential PET-MAD, with D3, thins the strained film, relaxes each slab's far face, and searches the placings of a few stored endings. It moves a magnetic metal, and some other magnets, only as a whole, and those thin as a usual metal does. For up to three pairs of endings, DFT then relaxes up to 6 Å on each side of the interface, with the rest of the film rigid, and the same atoms of each slab alone. The values are those of the pair with the highest work of separation less the cost of its two cuts, which is the potential's less what the bare slabs gain in DFT. The crystals were relaxed once beforehand in VASP's r²SCAN+rVV10, and PET-MAD ranked their faces.", "check_against_measurements": {"summary": "The works were compared with published values for 30 pairs. The 6 pairs of solid elements, whose values rest on estimated surface energies, were 0.27 J/m² off (root mean square), but the 24 of a metal on a carbide, nitride or boride, mostly measured as liquid drops and then raised by 28% (the median by which the solid metals' calculated surface energies exceed their liquids' measured surface tensions), were 1.3 J/m² too high on average, and their differences hardly beat predicting none (1.15 against 1.26 J/m²). The work functions of 41 faces, nearly all of elements, were 0.31 eV off, and 0.11 eV too low on average. Works between other compounds, and the distance, are unchecked. About a fifth of the library was added after this comparison: most of its magnets, ordered alloys and semimetals, every crystal of over 24 atoms, and those with Pr, Nd or a noble gas.", "properties": {"work of separation": {"bar": "missed, with an error in a change of 1.18 J/m², against a bar of 0.45 and 1.44 for predicting no change", "least_change_taken_as_resolved": "1.45 J/m²"}, "contact potential": {"bar": "missed, with an error in a change of 0.41 eV, against a bar of 0.30 and 0.82 for predicting no change", "least_change_taken_as_resolved": "0.45 eV"}}}, "known_limit": "Where our DFT code holds a lanthanide's 4f shell in the core, it uses pslibrary's PAW files with an added f projector. That projector was set by agreement with VASP, so a repeat in VASP isn't wholly independent.", "no_result": "The electrons did not reach self-consistency.", "run_times": ["structure search with the learned potential PET-MAD and D3 (140 atoms): 206 s on 16 vCPUs (AMD EPYC).", "a step, with no result, 2 runs: 9,341 to 15,153 s each on 60 vCPUs (Intel Xeon).", "r²SCAN+rVV10 relaxation of a slab in our DFT code, 4 runs (32 to 108 atoms): 109 to 698 s each on 16 vCPUs (Intel Xeon).", "r²SCAN+rVV10 single point of a slab in our DFT code, 4 runs (32 to 108 atoms): 95 to 654 s each on 16 vCPUs (Intel Xeon).", "r²SCAN+rVV10 relaxation of a slab in our DFT code, with no result: 34,053 s on 16 vCPUs (Intel Xeon).", "r²SCAN+rVV10 relaxation of a slab in our DFT code, with no result as it passed its time limit, 2 runs: 36,004 s each on 16 vCPUs (Intel Xeon)."]}